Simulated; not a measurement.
{"formula": "Ba2RhPdGa6", "space_group": "R-3m", "property": "electric field gradients and quadrupole couplings", "method": {"name": "r²SCAN", "program": "our DFT code", "known_error": "In our tests on 74 crystals, 83 quadrupole couplings of various elements lay typically 10% from the measured ones, and within 25% four times in five, though small ones can be far off."}, "notes": ["The gradients are for atoms at rest. Vzz is the tensor's principal value of largest size. A coupling is the size of eQVzz/h, for the isotope's tabulated quadrupole moment Q (Stone, IAEA, INDC(NDS)-0833, 2021).", "The gradient at Pd is what is left of large parts that cancel. In our repeats of gradients over 0.3 × 10²¹ V/m² that passed our other checks, our DFT code's and VASP's sizes differed by over a quarter at 3 of 36 sites of Pd and 12 of 55 of Pt."], "caution": "Some of these results are doubtful; see the notes after them.", "values": {"sites": {"Ba": {"Vzz_1e21_V_per_m2": -9.16, "asymmetry": 0.0, "isotope": "137Ba", "quadrupole_coupling_size_MHz": 52.3, "highest_NQR_line_MHz": 26.1}, "Rh": {"Vzz_1e21_V_per_m2": 0.36, "asymmetry": 0.0}, "Pd": {"Vzz_1e21_V_per_m2": 2.97, "asymmetry": 0.0, "isotope": "105Pd", "quadrupole_coupling_size_MHz": 47.4, "highest_NQR_line_MHz": 14.2}, "Ga": {"Vzz_1e21_V_per_m2": -8.68, "asymmetry": 0.52, "Vzz_axis": "towards a neighbouring Rh", "isotope": "69Ga", "quadrupole_coupling_size_MHz": 35.9, "highest_NQR_line_MHz": 18.7}}}, "structure": {"cell": {"a": 6.585, "c": 17.788}, "sites": [["Ba", "6c", 0, 0, 0.2061], ["Rh", "3a", 0, 0, 0], ["Pd", "3b", 0, 0, 0.5], ["Ga", "18h", 0.1343, 0.8657, 0.6159]], "relaxed_in": "r²SCAN", "starting_structure": "a calculated one from the Alexandria database"}, "ground_state": {"method": "r²SCAN", "program": "our DFT code", "energy_above_hull_meV_per_atom": 34, "magnetic_order": "none"}, "notes_on_the_results": {"notes": ["By Löwdin's projections, Ga's p orbital along the axis of Vzz holds 0.76 electrons, and the two across it 0.66 each on average. These counts move charge from anions to cations, so they compare only between sites with like neighbours, and to about 0.03 electron. In our tests an imbalance of under 0.2 electron followed the gradient poorly.", "At Ba, Rh and Pd, a coarser mesh of k-points may change the gradient by up to a quarter, or by 0.04 × 10²¹ V/m² where it is small."]}, "run_times": {"this_property": ["Our DFT code, r²SCAN single point with electric field gradients, 2 runs (10 atoms): 14 s (1,024 k-points) and 23 s (2,000 k-points) on 16 vCPUs (AMD EPYC).", "Our DFT code, r²SCAN single point (10 atoms, 432 k-points): 28 s on 4 vCPUs (AMD EPYC).", "Together these used 12 vCPU-minutes."]}}